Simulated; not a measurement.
{"formula": "La2Ni4BiSb3", "space_group": "P-4m2", "property": "plasma frequency and Fermi velocity", "method": {"name": "r²SCAN", "program": "The DFT code and BoltzTraP2 26.3.1", "known_error": "In our tests on 28 metals, its plasma frequencies missed the measured ones by 13% in the median and were mostly too high, most of all in the magnets Fe and FeSn, at 1.7 and 2.6 times the measured."}, "notes": ["BoltzTraP2 interpolated the bands from 1617 irreducible k-points. The sums over the Fermi surface are at 300 K, without spin–orbit coupling. The plasma frequency is Drude's, unscreened. All electrons are taken to have one mean free path λ, which isn't calculated. Correlations that make electrons heavier are left out."], "values": {"plasma_frequency_eV": 3.46, "rms_fermi_velocity_1e5_m_per_s": 4.78, "resistivity_times_mean_free_path_1e-16_ohm_m2": 20.9, "lowest_plasma_frequency_eV": 2.87, "highest_plasma_frequency_eV": 3.72, "resistivity_times_mean_free_path_along_best_axis_1e-16_ohm_m2": 17.7, "resistivity_times_mean_free_path_along_worst_axis_1e-16_ohm_m2": 32.4}, "structure": {"cell": {"a": 4.535, "c": 10.071}, "sites": [["La", "2g", 0, 0.5, 0.2325], ["Ni", "1a", 0, 0, 0], ["Ni", "1b", 0.5, 0.5, 0], ["Ni", "2g", 0, 0.5, 0.6269], ["Bi", "1c", 0.5, 0.5, 0.5], ["Sb", "1d", 0, 0, 0.5], ["Sb", "2g", 0, 0.5, 0.8764]], "relaxed_in": "r²SCAN", "starting_structure": "a calculated one from the Alexandria database"}, "ground_state": {"method": "r²SCAN", "program": "dft", "energy_above_hull_meV_per_atom": 21, "magnetic_order": "none"}, "notes_on_the_results": {"notes": ["The plasma frequency is 3.72 eV in the ab plane and 2.87 along c, with a root mean square of 3.46. On their own k-mesh, these sums have 0.41 states per eV and atom at the Fermi level.", "The resistivity times λ is 17.7 × 10⁻¹⁶ Ω m² in the ab plane and 32.4 along c, with a harmonic mean of 20.9."]}, "run_times": {"this_property": ["r²SCAN single point with band energies (10 atoms, 216 k-points, bands at 50 k-points): 24 s on 4 vCPUs (AMD EPYC).", "r²SCAN single point with band energies, 9 runs (10 atoms, 216 k-points): from 16 s (bands at 105 k-points) to 47 s (bands at 808 k-points) on 16 vCPUs (AMD EPYC), summing to 5.4 min.", "BoltzTraP2, band interpolation and Boltzmann transport, 5 runs (10 atoms, 7 bands): from 3 s (50 irreducible k-points) to 17 s (1,617 irreducible k-points) on 4 vCPUs (Intel Xeon), summing to 32 s.", "Together these used 90 vCPU-minutes."]}}